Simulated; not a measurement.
{"formula": "CdPt(PO4)2", "space_group": "C2/m", "property": "electric field gradients and quadrupole couplings", "method": {"name": "r²SCAN", "program": "dft", "known_error": "In our tests on 74 crystals, 83 quadrupole couplings of various elements lay typically 10% from the measured ones, and within 25% four times in five, though small ones can be far off."}, "notes": ["The gradients are for atoms at rest. Vzz is the tensor's principal value of largest size. A coupling is the size of eQVzz/h, for the isotope's tabulated quadrupole moment Q (Stone, IAEA, INDC(NDS)-0833, 2021). A site's number counts its element's sites in the structure's order.", "Spin–orbit coupling is left out, which can move the gradients at and beside Pt. In our tests it moved some heavy elements' by next to nothing, and Bi's in Bi₂Se₃ by over half.", "The remaining notes are on the crystal's structure and ground state.", "The gap of an oxide of Zn, Cd, In or tetravalent Sn in r²SCAN is often half the real one."], "caution": "Some of these results are doubtful; see the notes after them.", "structure": {"cell": {"a": 7.884, "b": 5.222, "c": 6.93, "beta": 90.15}, "sites": [["Cd", "2a", 0, 0, 0], ["Pt", "2c", 0, 0, 0.5], ["P", "4i", 0.3549, 0, 0.2778], ["O", "4i", 0.2491, 0, 0.462], ["O", "4i", 0.2698, 0, 0.0848], ["O", "8j", 0.0266, 0.2561, 0.7153]], "relaxed_in": "r²SCAN", "starting_structure": "a calculated one, made by putting other elements into a structure from the Materials Project or the Crystallography Open Database and relaxing it with the learned potential PET-OMat"}, "values": {"sites": {"Cd": {"Vzz_1e21_V_per_m2": -11.9, "asymmetry": 0.86}, "Pt": {"Vzz_1e21_V_per_m2": null}, "P": {"Vzz_1e21_V_per_m2": -3.11, "asymmetry": 0.15}, "O1": {"Vzz_1e21_V_per_m2": 14.1, "asymmetry": 0.69, "Vzz_axis": "at 30° to its shortest bond (to P)", "isotope": "17O", "quadrupole_coupling_size_MHz": 8.72, "highest_NQR_line_MHz": 2.43}, "O2": {"Vzz_1e21_V_per_m2": 8.95, "asymmetry": 0.62, "Vzz_axis": "towards a neighbouring P", "isotope": "17O", "quadrupole_coupling_size_MHz": 5.54, "highest_NQR_line_MHz": 1.56}, "O3": {"Vzz_1e21_V_per_m2": 12.7, "asymmetry": 0.93, "Vzz_axis": "at 31° to its shortest bond (to P)", "isotope": "17O", "quadrupole_coupling_size_MHz": 7.86, "highest_NQR_line_MHz": 2.1}}}, "ground_state": {"method": "r²SCAN", "program": "dft", "energy_above_hull_meV_per_atom": 11, "magnetic_order": "none"}, "notes_on_the_results": {"notes": ["In 10²¹ V/m², Vzz comes out as −8.48 (asymmetry 0.35) at Pt. That isn't given as a value, since it's what is left of large parts that cancel, on which our codes have disagreed.", "By Löwdin's projections, O1's p orbital along the axis of Vzz holds 1.47 electrons, and the two across it 1.79 each on average; O2's p orbital along the axis of Vzz holds 1.58 electrons, and the two across it 1.78 each on average; O3's p orbital along the axis of Vzz holds 1.48 electrons, and the two across it 1.79 each on average. These counts move charge from anions to cations, so they compare only between sites with like neighbours, and to about 0.03 electron. In our tests such counts followed large changes of a gradient, but not always those of about 10%.", "Where the asymmetry is near 1, Vzz's sign and axis say little."]}, "run_times": {"this_property": ["r²SCAN single point with electric field gradients (12 atoms, 288 k-points): 17 s on 4 vCPUs (Intel Xeon).", "r²SCAN single point (12 atoms, 288 k-points): 24 s on 4 vCPUs (Intel Xeon).", "Together these used 2.7 vCPU-minutes."]}}